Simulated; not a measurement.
{"formula": "KZn4(BO3)3", "space_group": "P2/c", "property": "relaxed structure and ground state", "method": {"name": "r²SCAN", "program": "ABINIT 10.8.3", "in_general": "The crystal is relaxed with density functional theory in ABINIT, a plane-wave PAW code, using r²SCAN, a meta-GGA functional, with spin. DFT starts from a learned potential's guess (PET-MAD or PET-OMat) where that lies near the starting structure, and from the starting structure too where the guess goes far. A few collinear magnetic orders are tried wherever a moment survives, and the relaxation keeps the starting symmetry unless such an order lowers it. All this is at 0 K, for perfectly ordered crystals, without zero-point energy, spin–orbit coupling, a Hubbard U or long-range dispersion forces. ABINIT's PAW files are the JTH set, which was made with PBE.", "caveats": ["With this program's PAW files, the formation energies of some oxides, nitrides and fluorides lay 0.04 to 0.07 eV per atom from another program's in tests."]}, "structure": {"cell": {"a": 6.9, "b": 4.995, "c": 12.519, "beta": 92.81}, "sites": [["K", "2e", 0, 0.2019, 0.25], ["Zn", "4g", 0.2082, 0.3374, 0.5602], ["Zn", "4g", 0.4879, 0.1512, 0.1231], ["B", "2f", 0.5, 0.6553, 0.25], ["B", "4g", 0.1867, 0.1502, 0.9503], ["O", "2f", 0.5, 0.379, 0.25], ["O", "4g", 0.0387, 0.2484, 0.8885], ["O", "4g", 0.258, 0.1093, 0.4339], ["O", "4g", 0.2739, 0.2939, 0.0348], ["O", "4g", 0.4072, 0.2071, 0.6675]], "relaxed_in": "r²SCAN", "starting_structure": "a measured one from the Crystallography Open Database", "before_relaxation": {"space_group": "P2/c", "cell": {"a": 6.882, "b": 4.994, "c": 12.575, "beta": 92.95}, "sites": [["K", "2e", 0, 0.2044, 0.25], ["Zn", "4g", 0.2083, 0.3351, 0.5602], ["Zn", "4g", 0.4894, 0.1532, 0.1239], ["B", "2f", 0.5, 0.6592, 0.25], ["B", "4g", 0.1901, 0.1554, 0.9513], ["O", "2f", 0.5, 0.3815, 0.25], ["O", "4g", 0.0417, 0.2567, 0.8897], ["O", "4g", 0.2575, 0.1056, 0.4347], ["O", "4g", 0.2755, 0.2961, 0.035], ["O", "4g", 0.4067, 0.204, 0.668]]}}, "values": {"volume_Å3_per_atom": 12.68, "density_g_per_cm3": 3.68, "formation_energy_eV_per_atom": -2.12, "band_gap_eV": 3.42, "least_direct_gap_eV": 3.43, "magnetic_order": "none"}, "measured": ["Measured at an unlisted temperature: a = 6.882 Å, b = 4.994 Å, c = 12.575 Å and β = 92.95° (Chen et al., Solid State Sciences, 2004; COD 1510922). The relaxed volume is 0.1% smaller. In the measured cell, the relaxed fractional coordinates put every atom within 0.05 Å of its measured place."], "notes_on_the_results": {"notes": ["Relaxed KZn₄(BO₃)₃: space group P2/c, 34 atoms in the primitive cell, 12.68 Å³ per atom, 3.68 g/cm³", "Neighbours: K has 12 O (4 at 2.84 to 2.88 and 8 at 3.25 to 3.66 Å) [2 more O at 4.24 Å]. Zn1 and Zn2 have 4 O at 1.90 to 1.99 Å [ZnO₄ tetrahedron, angles 102 to 121°]. B1 and B2 have 3 O at 1.34 to 1.41 Å. O1 has 1 B at 1.38 Å, 2 Zn at 1.95 Å and 2 K at 3.56 Å. O2 has 1 B at 1.34 Å, 1 Zn at 1.90 Å (B–O–Zn 124°) and 2 K at 2.84 and 3.25 Å. O3 has 1 B at 1.41 Å, 2 Zn at 1.94 and 1.99 Å and 1 K at 2.88 Å. O4 has 1 B at 1.39 Å, 2 Zn at 1.93 and 1.94 Å and 1 K at 3.40 Å. O5 has 1 B at 1.37 Å and 2 Zn at 1.96 and 1.98 Å. The shortest Zn–Zn distance is 3.17 Å, K–B 3.28 Å and K–Zn 3.65 Å.", "Formation energy: −2.120 eV per atom, from bcc K (space group Im-3m), hcp Zn (space group P6_3/mmc), α-rhombohedral B (space group R-3m) and O₂ molecules.", "Magnetism: no moments survive from a start with parallel spins.", "Band gap (r²SCAN): 3.42 eV, indirect, from the zone-boundary point k = (0.5, 0.5, −0.5) to Γ. The least direct gap is 3.43 eV, at Γ. Here k is in the reciprocal axes of the conventional cell."]}, "run_times": {"this_calculation": ["The learned potential PET-MAD, first guess at the structure, which DFT may not use (34 atoms): 19 s on 4 vCPUs (Intel Xeon).", "ABINIT, r²SCAN single point, 2 runs (34 atoms): 13 min (12 k-points, spin-polarised, light settings) and 16 min (50 k-points) on 16 vCPUs (AMD EPYC).", "The learned potential PET-OMat, finite-difference Hessian to precondition DFT's relaxation (34 atoms): 15 s on 4 vCPUs (Intel Xeon).", "ABINIT, r²SCAN relaxation (34 atoms, 12 k-points, 4 steps): 50 min on 16 vCPUs (AMD EPYC).", "ABINIT, r²SCAN single point with band energies (34 atoms, 24 k-points, bands at 88 k-points): 33 min on 16 vCPUs (AMD EPYC).", "Together these used 30 vCPU-hours."]}}